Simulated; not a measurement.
{"formula": "Zn5TeSe4", "space_group": "I-4m2", "property": "point defect", "of": {"defect": "V on Zn's site", "site": ["Zn", "4e", 0, 0, 0.1937]}, "method": {"name": "HSE06 supercell at one k-point, with the atoms held where r²SCAN left them after a search in PBEsol, and corrected for its size", "program": "VASP 6.6.1, with our DFT code for the band gap and the permittivities, and pydefect 0.10.1 for the correction", "known_error": "Twelve levels of V to Ni in five semiconductors, none an oxide or halide, lay 0.2 eV too near the valence band on average and up to 0.75."}, "notes": ["Where V has a partly filled d or f shell, its levels are less sure, since its structures and spins come from semilocal functionals, and a hybrid too can misplace such a shell.", "Only the nearest neighbours are listed, so longer bonds may be left out.", "The remaining notes are on the crystal's structure and ground state.", "The gap in r²SCAN is typically 20 to 30% too narrow, by our tests.", "With spin–orbit coupling a gap in r²SCAN is usually too narrow, so it needn't be nearer the real one than the gap without."], "values": {"host_band_gap_eV": 2.07, "stable_charges": [1, 0], "transition_levels": [{"charges": "+1/0", "above_valence_band_eV": 0.87, "below_conduction_band_eV": 1.19}]}, "structure": {"cell": {"a": 4.078, "c": 28.681}, "sites": [["Zn", "2a", 0, 0, 0], ["Zn", "4e", 0, 0, 0.1937], ["Zn", "4e", 0, 0, 0.4033], ["Te", "2c", 0, 0.5, 0.25], ["Se", "4f", 0, 0.5, 0.0483], ["Se", "4f", 0, 0.5, 0.6451]], "relaxed_in": "r²SCAN", "starting_structure": "a calculated one from the Materials Project"}, "ground_state": {"method": "r²SCAN", "program": "our DFT code", "energy_above_hull_meV_per_atom": 15, "magnetic_order": "none"}, "notes_on_the_results": {"notes": ["Charges from +3 to −1 were calculated, in a supercell of 90 atoms whose images lie 12.2 Å apart. There, at one mean-value k-point, away from Γ, VASP relaxed 29 defect structures with PBEsol, and then, with r²SCAN, the best at each charge that the defect held. A relaxation stops, often at its first step in the second functional, once it is predicted to gain under 4 meV more in the first or 8 meV in the second, and that gain is counted. One that runs out of steps may have up to 50 meV left. The size correction (after Kumagai and Oba) uses a static permittivity of 9.7 to 9.8 by axis. Of three sites it is on the one that is lowest at a charge of +3, by 0.12 and 0.20 eV in PBEsol. Its other charges were started only there, and on another site its levels may differ.", "VASP then ran HSE06 on four of the defect's structures and on the perfect cell, with the atoms held. Those are the states that were stable in r²SCAN or might become so, with any other spin that lay lowest in PBEsol but that neither of the two could hold, and the hybrid hasn't tested any other charge. The valence-band top is the perfect cell's highest level, moved by r²SCAN's step from its k-point to the true top, and the gap of 2.1 eV is HSE06's by our DFT code. These values leave out spin–orbit coupling, which narrows the ground state's gap by 0.21 eV.", "As the Fermi level rises through the gap, the defect's charge goes from +1 to 0. (+1/0) lies 0.87 eV above the valence-band top and 1.19 eV below the conduction-band bottom. No negative state was found to be stable in the gap.", "Counting from the valence-band top, the study from r²SCAN's energies, in the same gap, has (+1/0) at 1.06 eV.", "At a charge of +1, with two unpaired electrons and 89% of the atoms' spin on one V, it has 2 Se at 2.47 Å and 2 Te at 2.64 Å, where Zn had 2 Se at 2.47 Å and 2 Te at 2.60 Å. At a charge of 0, with three unpaired electrons and 94% of the atoms' spin on one V, it has 2 Se at 2.52 Å and 2 Te at 2.69 Å, where Zn had 2 Se at 2.47 Å and 2 Te at 2.60 Å."]}, "run_times": {"this_property": ["Our DFT code, r²SCAN single point (10 atoms, 49 k-points): 7 s on 4 vCPUs (Intel Xeon 6975P-C).", "Our DFT code, HSE06 single point (10 atoms, 49 k-points): 40 s on 16 vCPUs (Intel Xeon).", "Our DFT code, r²SCAN single point with band energies (10 atoms, 81 k-points, bands at 4 k-points): 9 s on 4 vCPUs (Intel Xeon 6975P-C).", "Our DFT code, r²SCAN DFPT Γ-point phonons, permittivity and Born charges with their ground state (10 atoms, 81 k-points, 392-point k-mesh for the density and further k-points of its own for the field's response): 68 s on 16 vCPUs (AMD EPYC).", "pydefect, finite-size charge corrections, 32 runs: 2 to 3 s each on 4 vCPUs, summing to 74 s.", "Its runs, timed or not, include those on the perfect crystal, and the semilocal search for the defect's structures."]}}